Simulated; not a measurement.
{"what": "Decomposition of Ru(EtCp)(dmpd) in the gas", "formula": "RuC14H20", "abbreviations": {"dmpd": "2,4-dimethylpentadienyl, C7H11", "EtCp": "ethylcyclopentadienyl, C7H9"}, "about": "The first step by which one uncharged molecule falls into two, in the gas, which competes with atomic layer deposition. Routes of several steps, chains of radicals, reactions between molecules and those on surfaces weren't searched, and any of them can be far faster. The molecule is a precursor, a co-reactant or a possible by-product of a cycle that deposits a conductor, and may never have been made. Formulas show which atoms are joined, and no multiple bonds.", "method": {"program": "The DFT code, in Gaussian basis sets, with all electrons and scalar relativity (X2C), but for the values that are marked as in plane waves.", "search": "The learned potential OrbMol-v2 searched each species' shapes, conformers and spins. It also ranked the breaking of every bond outside a ring, and the usual eliminations, in which an atom or group moves through a ring of up to six to another that then leaves. It sought the saddles of up to six with low products. DFT followed the loss of each ligand from a metal, and what the potential found likeliest of the rest. Retro-ene steps, those that break two bonds of a ring, and most within one alkyl group weren't searched.", "structures": "The lowest few forms of each low spin, and the saddles, were relaxed in PBE0-D3(BJ), which also gave the harmonic vibrations. That used x2c-TZVPPall on C and H, and the energies' basis on other atoms.", "energies": "Single points on those structures, each with a search for lower electronic states, in x2c-TZVPPall (quadruple zeta from K on) with added diffuse functions, and with no counterpoise correction. Open shells are unrestricted, and so is a singlet where that lowers it. Each species has the spin that is lowest in ωB97M-V, which is the main method, and a saddle has the molecule's. ωB97M(2) is a double hybrid, which can fail badly for a partly filled d shell.", "CCSD(T)": "On restricted Hartree–Fock orbitals, in x2c-TZVPPall, plus MP2's change on going to x2c-QZVPPall with added diffuse functions. Hf to Hg instead have cc-pwCVTZ-PP and cc-pwCVQZ-PP, with core potentials. The valence is correlated, with any shells just under it. It isn't extrapolated to a complete basis.", "plane_waves": "Four functionals that are used on metals' surfaces are shown for comparison, and enter no rate. They are PAW single points on the same structures and spins, with 10 Å or more between periodic images, and cutoffs centred on 510 or 570 eV. RPBE has no dispersion, and optB88-vdW is close kin to rev-vdW-DF2, so their agreement shows little.", "thermal_terms": "An ideal gas of rigid rotors with unscaled harmonic vibrations, in one conformer. The entropy of modes under about 100 cm⁻¹ is damped by Grimme's formula. All the methods share these terms, and the spin–orbit shift.", "charges_and_bond_orders": "Intrinsic charges come from the DFT code's own form of intrinsic atomic orbitals, and bond orders are Wiberg–Mayer indices in similar orbitals.", "rates": "A channel with a saddle has transition-state theory's rate, with no tunnelling. One without is a rough ceiling, as no path was calculated: the equilibrium constant, times the rate at which its products would rejoin at every collision of hard spheres 5 Å across. That ceiling and kT/h cap every channel. A barrier to rejoining, a change of spin or the need to line up can make the real rate lower by powers of ten. Each is then slowed to 100 Pa of N2 by Lindemann and Hinshelwood's formula, with strong collisions and harmonic states. They're forward rates alone, and an error of 10 kJ/mol changes one 8-fold at 300 °C. The shared entropies' error can be tenfold too, and isn't in the spread."}, "check_against_measurements": "On 36 measured main-group bond enthalpies (nearly all to H, halogens or alkyls, and none of them to Ga or In), ωB97M-V is off by a mean of 10 kJ/mol (3.1%), and passes the marks that were set beforehand. On 30 measured transition metals' bond enthalpies (nearly all to F, Cl or methyl, and none of them to Zr or Hf), ωB97M-V is off by a mean of 18 kJ/mol (4.8%), and passes the marks that were set beforehand. Those had too few cases like this molecule's fastest channel to check it. Against 5 measured rates of silanes' and aluminium alkyls' eliminations at high pressure, the rates were off by a mean factor of 18.1 in ωB97M-V, 19.8 in PBE0-D3(BJ) and 86.0 in r²SCAN-D4. As free-energy barriers, in ωB97M-V, 8 differences between them of over 0.2 eV (0.68 on average) were 29% off, and 100% had the right sign. So ωB97M-V missed our pass mark (tenfold, with differences under 50% off and 85% right in sign). No transition metal's rate was checked, nor the slowing at low pressure.", "searched": {"starts_of_the_molecule": 50, "channels_ranked_by_the_learned_potential": 39, "saddles_sought": 0, "saddles_that_it_found": 0}, "doubts": ["Some of these results are doubtful; see the notes after them."], "channels": [{"reaction": "Ru(EtCp)(dmpd) → Ru(cyclo[C(CH2)CHCHCHCH])(dmpd) + CH3", "how": "a covalent bond breaks", "products_less_the_molecule": {"enthalpy_at_298_K_kJ_per_mol": {"ωB97M-V": 343.2, "PBE0-D3(BJ)": 328.1, "r²SCAN-D4": 296.3, "ωB97M(2)": 345.1}, "agreement": "They agree on its sign, and span 49 kJ/mol, or 14% of ωB97M-V's.", "the_same_in_plane_waves": {"rev-vdW-DF2": 318.4, "r²SCAN+rVV10": 298.5, "optB88-vdW": 310.7, "RPBE": 280.9}, "PBE0-D3(BJ)_entropy_at_298_K_and_1_bar_J_per_mol_K": 175}, "ceiling_on_the_forward_rate_at_300_°C": {"log10_per_s_in_100_Pa_of_N2": {"ωB97M-V": -11.9, "PBE0-D3(BJ)": -10.5, "r²SCAN-D4": -7.6, "ωB97M(2)": -12.1}, "in_ωB97M-V": {"at_high_pressure": {"log10_per_s": -11.9, "Arrhenius_energy_kJ_per_mol": 346, "log10_of_the_prefactor_per_s": 19.6}, "log10_of_the_share_of_10_Pa_of_this_reactant_that_this_step_alone_would_split_at_equilibrium": -8.9}}}, {"reaction": "Ru(EtCp)(dmpd) → Ru(EtCp) + dmpd", "how": "a ligand leaves the metal", "products_less_the_molecule": {"enthalpy_at_298_K_kJ_per_mol": {"ωB97M-V": 505.7, "PBE0-D3(BJ)": 499.1, "r²SCAN-D4": 499.0, "ωB97M(2)": 561.3, "CCSD(T)": 541.8}, "agreement": "They agree on its sign, and span 62 kJ/mol, or 12% of ωB97M-V's.", "the_same_in_plane_waves": {"rev-vdW-DF2": 508.4, "r²SCAN+rVV10": 509.8, "optB88-vdW": 495.2, "RPBE": 412.6}, "spin–orbit_shift_within_those_kJ_per_mol (self-consistent two-component PBE0's)": -1.5, "PBE0-D3(BJ)_entropy_at_298_K_and_1_bar_J_per_mol_K": 234}, "ceiling_on_the_forward_rate_at_300_°C": {"log10_per_s_in_100_Pa_of_N2": {"ωB97M-V": -24.2, "PBE0-D3(BJ)": -23.6, "r²SCAN-D4": -23.6, "ωB97M(2)": -29.2, "CCSD(T)": -27.5}, "in_ωB97M-V": {"at_high_pressure": {"log10_per_s": -24.2, "Arrhenius_energy_kJ_per_mol": 504, "log10_of_the_prefactor_per_s": 21.8}, "log10_of_the_share_of_10_Pa_of_this_reactant_that_this_step_alone_would_split_at_equilibrium": -14.9}}}, {"reaction": "Ru(EtCp)(dmpd) → Ru(dmpd) + EtCp", "how": "a ligand leaves the metal", "products_less_the_molecule": {"enthalpy_at_298_K_kJ_per_mol": {"ωB97M-V": 516.0, "PBE0-D3(BJ)": 499.4, "r²SCAN-D4": 489.7, "ωB97M(2)": 562.4, "CCSD(T)": 540.9}, "agreement": "They agree on its sign, and span 73 kJ/mol, or 14% of ωB97M-V's.", "the_same_in_plane_waves": {"rev-vdW-DF2": 495.6, "r²SCAN+rVV10": 498.7, "optB88-vdW": 485.8, "RPBE": 408.0}, "spin–orbit_shift_within_those_kJ_per_mol (self-consistent two-component PBE0's)": -0.5, "PBE0-D3(BJ)_entropy_at_298_K_and_1_bar_J_per_mol_K": 229}, "ceiling_on_the_forward_rate_at_300_°C": {"log10_per_s_in_100_Pa_of_N2": {"ωB97M-V": -25.2, "PBE0-D3(BJ)": -23.7, "r²SCAN-D4": -22.8, "ωB97M(2)": -29.5, "CCSD(T)": -27.5}, "in_ωB97M-V": {"at_high_pressure": {"log10_per_s": -25.2, "Arrhenius_energy_kJ_per_mol": 517, "log10_of_the_prefactor_per_s": 21.9}, "log10_of_the_share_of_10_Pa_of_this_reactant_that_this_step_alone_would_split_at_equilibrium": -15.4}}}], "these_channels_together": {"conditions": "10 Pa of the vapour in 100 Pa of N2. In ωB97M-V at 300 °C the fastest is Ru(EtCp)(dmpd) → Ru(cyclo[C(CH2)CHCHCHCH])(dmpd) + CH3, which has only a ceiling. It's for single molecules, with no oligomer counted.", "fastest_of_them_at_300_°C": "the same in every method", "log10_of_the_ceiling_on_the_forward_rate_per_s": {"100 °C": {"ωB97M-V": -28.8, "PBE0-D3(BJ)": -26.7, "r²SCAN-D4": -22.2, "ωB97M(2)": -29.1}, "200 °C": {"ωB97M-V": -18.6, "PBE0-D3(BJ)": -16.9, "r²SCAN-D4": -13.4, "ωB97M(2)": -18.8}, "300 °C": {"ωB97M-V": -11.9, "PBE0-D3(BJ)": -10.5, "r²SCAN-D4": -7.6, "ωB97M(2)": -12.1}, "400 °C": {"ωB97M-V": -7.2, "PBE0-D3(BJ)": -6.1, "r²SCAN-D4": -3.6, "ωB97M(2)": -7.4}}, "spread_across_methods_in_powers_of_ten": {"100 °C": 6.8, "200 °C": 5.4, "300 °C": 4.4, "400 °C": 3.8}, "°C_at_which_the_ceiling_on_the_forward_rate_reaches_0.01_per_s": {"ωB97M-V": 560, "PBE0-D3(BJ)": 525, "r²SCAN-D4": 450, "ωB97M(2)": 565}, "°C_at_which_Ru(EtCp)(dmpd) → Ru(cyclo[C(CH2)CHCHCHCH])(dmpd) + CH3_alone_would_split_1%_of_10_Pa_of_its_reactant_at_equilibrium": {"ωB97M-V": 745, "PBE0-D3(BJ)": 700, "r²SCAN-D4": 605, "ωB97M(2)": 750}}, "species": [{"species": "Ru(EtCp)(dmpd)", "spin_in_ωB97M-V": "singlet", "spins_relaxed_in_DFT": ["singlet"], "in_PBE0-D3(BJ)": {"ligands": [{"ligand": "dmpd", "count": 1, "distances_Å": {"Ru–C": [2.144, 2.145, 2.157, 2.158, 2.165]}, "summed_bond_order": 2.09, "intrinsic_charge_e": -0.38}, {"ligand": "EtCp", "count": 1, "distances_Å": {"Ru–C": [2.185, 2.194, 2.195, 2.197, 2.214]}, "summed_bond_order": 1.52, "intrinsic_charge_e": -0.28}], "centre's_charge_e": {"intrinsic": 0.66, "Bader": 0.68}, "dipole_moment_D": 0.98, "highest_filled_level_eV": -5.67, "orbital_gap_eV": 5.46, "zero_point_energy_kJ_per_mol": 794.5, "entropy_at_298_K_J_per_mol_K": 512, "atoms_Å": "Ru 0.000 0.000 0.000; C -0.179 -1.919 0.969; H 0.286 -2.777 0.492; H -1.184 -2.118 1.309; C 0.711 -1.089 1.706; C 2.140 -1.497 1.921; H 2.235 -2.056 2.857; H 2.811 -0.638 1.968; H 2.474 -2.154 1.116; C 0.322 0.214 2.130; H 1.095 0.818 2.595; C -0.865 0.900 1.743; C -1.891 0.237 1.013; H -2.632 0.896 0.569; H -2.307 -0.703 1.346; C -0.934 2.378 1.995; H -1.436 2.575 2.947; H -1.514 2.871 1.214; H 0.056 2.836 2.032; C -2.800 -0.582 -2.513; H -2.362 -1.361 -3.138; H -3.818 -0.412 -2.867; H -2.843 -0.958 -1.490; C -1.987 0.699 -2.571; H -2.492 1.486 -2.004; H -1.939 1.057 -3.606; C -0.590 0.566 -2.058; C 0.187 1.615 -1.478; H -0.156 2.626 -1.316; C 1.482 1.109 -1.177; H 2.302 1.670 -0.755; C 1.510 -0.261 -1.557; H 2.352 -0.930 -1.473; C 0.232 -0.589 -2.101; H -0.063 -1.557 -2.475"}}, {"species": "Ru(dmpd)", "spin_in_ωB97M-V": "doublet", "spins_relaxed_in_DFT": ["doublet", "quartet"], "other_low_spins'_electronic_energies_over_it_kJ_per_mol": {"quartet": {"ωB97M-V": 40.5, "PBE0-D3(BJ)": 35.6, "r²SCAN-D4": 36.3, "ωB97M(2)": 64.7}}, "in_PBE0-D3(BJ)": {"ligands": [{"ligand": "dmpd", "count": 1, "distances_Å": {"Ru–C": [2.024, 2.05, 2.118, 2.142, 2.164]}, "summed_bond_order": 2.81, "intrinsic_charge_e": -0.42}], "centre's_charge_e": {"intrinsic": 0.42, "Bader": 0.42}, "atoms_Å": "Ru 0.000 0.000 0.000; C -0.150 1.217 1.757; H -0.530 2.177 1.410; H -0.573 0.868 2.694; C 1.190 0.837 1.444; C 2.071 0.102 2.404; H 2.898 -0.403 1.909; H 1.501 -0.628 2.982; H 2.505 0.817 3.110; C 1.565 1.278 0.105; H 1.448 2.313 -0.210; C 1.901 0.295 -0.886; C 1.793 -1.082 -0.546; H 2.194 -1.491 0.372; H 1.822 -1.780 -1.379; C 2.146 0.745 -2.295; H 3.217 0.898 -2.458; H 1.812 -0.010 -3.009; H 1.636 1.684 -2.515"}}, {"species": "EtCp", "spin_in_ωB97M-V": "doublet", "in_PBE0-D3(BJ)": {"bond_lengths_Å": {"C–H": [1.08, 1.09, 1.1], "C–C": [1.35, 1.39, 1.4, 1.46, 1.48, 1.52]}, "atoms_Å": "C 0.000 0.000 0.000; H -0.843 0.594 -0.357; H 0.036 -0.917 -0.590; H 0.913 0.562 -0.199; C -0.134 -0.306 1.480; H -0.119 0.625 2.061; H 0.746 -0.861 1.832; C -1.345 -1.070 1.862; C -1.663 -1.466 3.232; H -1.051 -1.243 4.094; C -2.834 -2.144 3.212; H -3.352 -2.575 4.056; C -3.292 -2.197 1.829; H -4.203 -2.675 1.494; C -2.373 -1.539 1.029; H -2.433 -1.409 -0.040"}}, {"species": "Ru(EtCp)", "spin_in_ωB97M-V": "doublet", "spins_relaxed_in_DFT": ["doublet", "quartet", "sextet"], "other_low_spins'_electronic_energies_over_it_kJ_per_mol": {"quartet": {"ωB97M-V": 28.9, "PBE0-D3(BJ)": 29.6, "r²SCAN-D4": 30.7, "ωB97M(2)": 55.8}}, "in_PBE0-D3(BJ)": {"ligands": [{"ligand": "EtCp", "count": 1, "distances_Å": {"Ru–C": [2.088, 2.118, 2.119, 2.162, 2.163]}, "summed_bond_order": 2.38, "intrinsic_charge_e": -0.33}], "centre's_charge_e": {"intrinsic": 0.33, "Bader": 0.31}, "atoms_Å": "Ru 0.000 0.000 0.000; C -3.807 1.996 1.426; H -4.875 1.772 1.385; H -3.521 2.100 2.474; H -3.643 2.960 0.940; C -2.990 0.900 0.747; H -3.186 -0.060 1.233; H -3.308 0.796 -0.295; C -1.527 1.185 0.789; C -0.642 0.855 1.880; H -0.917 0.329 2.781; C 0.647 1.322 1.524; H 1.549 1.213 2.108; C 0.545 2.031 0.264; H 1.360 2.532 -0.237; C -0.806 2.000 -0.158; H -1.224 2.472 -1.034"}}, {"species": "dmpd", "spin_in_ωB97M-V": "doublet", "in_PBE0-D3(BJ)": {"bond_lengths_Å": {"C–H": [1.08, 1.09], "C–C": [1.36, 1.42, 1.5]}, "atoms_Å": "C 0.000 0.000 0.000; H 0.416 0.388 0.922; H -0.435 -0.991 0.026; C 0.025 0.735 -1.148; C -0.571 0.138 -2.393; H 0.167 0.046 -3.190; H -0.959 -0.858 -2.181; H -1.393 0.742 -2.778; C 0.612 2.024 -1.105; H 0.994 2.302 -0.127; C 0.794 3.019 -2.098; C 1.408 4.182 -1.739; H 1.574 4.977 -2.455; H 1.748 4.346 -0.724; C 0.346 2.857 -3.524; H 0.593 3.750 -4.097; H -0.731 2.702 -3.595; H 0.830 2.007 -4.006"}}, {"species": "Ru(cyclo[C(CH2)CHCHCHCH])(dmpd)", "spin_in_ωB97M-V": "doublet", "spins_relaxed_in_DFT": ["doublet"], "in_PBE0-D3(BJ)": {"ligands": [{"ligand": "dmpd", "count": 1, "distances_Å": {"Ru–C": [2.144, 2.147, 2.162, 2.162, 2.171]}, "summed_bond_order": 2.1, "intrinsic_charge_e": -0.34}, {"ligand": "cyclo[C(CH2)CHCHCHCH]", "count": 1, "distances_Å": {"Ru–C": [2.169, 2.18, 2.205, 2.205, 2.285]}, "summed_bond_order": 1.49, "intrinsic_charge_e": -0.33}], "centre's_charge_e": {"intrinsic": 0.67, "Bader": 0.68}, "atoms_Å": "Ru 0.000 0.000 0.000; C 0.561 -1.646 1.253; H 1.366 -2.292 0.911; H -0.292 -2.195 1.624; C 0.984 -0.428 1.859; C 2.435 -0.168 2.139; H 2.690 -0.508 3.147; H 2.683 0.892 2.065; H 3.064 -0.721 1.441; C 0.060 0.632 2.076; H 0.479 1.563 2.444; C -1.280 0.695 1.598; C -1.894 -0.416 0.956; H -2.811 -0.183 0.422; H -1.900 -1.400 1.399; C -1.964 2.030 1.621; H -2.596 2.111 2.511; H -2.609 2.143 0.748; H -1.253 2.857 1.629; C -0.884 2.664 -1.756; H -0.425 3.589 -1.436; H -1.924 2.680 -2.051; C -0.157 1.461 -1.749; C 1.209 1.272 -1.335; H 1.870 2.058 -1.006; C 1.555 -0.093 -1.508; H 2.526 -0.530 -1.333; C 0.402 -0.786 -1.993; H 0.343 -1.834 -2.240; C -0.647 0.155 -2.102; H -1.654 -0.060 -2.426"}}, {"species": "CH3", "spin_in_ωB97M-V": "doublet", "in_PBE0-D3(BJ)": {"bond_lengths_Å": {"C–H": [1.08]}, "atoms_Å": "C 0.000 0.000 0.000; H 0.208 0.568 0.894; H -0.318 -1.029 0.076; H 0.110 0.460 -0.970"}}], "relaxed_again_in_plane_waves": {"method": "From the same search, relaxed in rev-vdW-DF2 with the spin held, and with vibrations by finite differences. Its entropy is harmonic, at 1 bar, with softer modes raised to 50 cm⁻¹.", "species": [{"species": "Ru(EtCp)(dmpd)", "in_rev-vdW-DF2": {"spin": "singlet", "entropy_at_298_K_J_per_mol_K": 522, "wavenumbers_cm⁻¹_(imaginary_as_negative)": "17 74 96 112 140 173 181 202 206 226 228 262 293 313 369 387 397 414 427 435 438 445 525 542 580 590 599 628 764 769 779 792 799 809 830 850 856 861 890 898 902 945 965 969 978 997 1002 1016 1020 1027 1033 1044 1046 1062 1174 1189 1214 1249 1266 1303 1340 1350 1356 1357 1358 1363 1369 1381 1421 1427 1432 1433 1443 1444 1449 1456 1464 1470 1478 2908 2927 2928 2947 2953 2986 2986 3002 3009 3012 3016 3017 3021 3036 3085 3098 3117 3125 3137 3145"}}]}, "notes_on_the_results": {"doubts": ["ωB97M-V's energy of Ru(EtCp)(dmpd) → Ru(EtCp) + dmpd is 36 kJ/mol below CCSD(T)'s 558 (both electronic), so the main value is unsure.", "The energy of Ru(EtCp)(dmpd) → Ru(EtCp) + dmpd by ωB97M(2) lies 56 kJ/mol outside the other functionals' 515 to 522 (all electronic). Either side may be wrong.", "The energy of Ru(EtCp)(dmpd) → Ru(dmpd) + EtCp by ωB97M(2) lies 46 kJ/mol outside the other functionals' 508 to 534 (all electronic). Either side may be wrong."]}, "run_times": ["search over shapes, conformers and spins, with the learned potential OrbMol-v2, 2 runs (31 to 35 atoms): 134 to 189 s each on 16 vCPUs (Intel Xeon).", "rev-vdW-DF2 relaxations and vibrations in plane waves, in the DFT code (35 atoms): 2,495 s on 16 vCPUs (AMD EPYC).", "single points in four functionals in plane waves, in the DFT code, 3 runs (31 to 35 atoms): 119 to 131 s each on 16 vCPUs (AMD EPYC).", "PBE0-D3(BJ) relaxations and vibrations, in the DFT code, 2 runs (31 to 35 atoms): 537 to 684 s each on 16 vCPUs (AMD EPYC).", "single points in four functionals, with PBE0's charges and bond orders, in the DFT code, 2 runs (31 to 35 atoms): 183 to 350 s each on 16 vCPUs (AMD EPYC).", "survey of the ways to fall apart, with the learned potential OrbMol-v2 (35 atoms): 80 s on 16 vCPUs (Intel Xeon).", "PBE0 single points without and with spin–orbit coupling, in the DFT code, 2 runs (31 to 35 atoms): 21 to 136 s each on 16 vCPUs (AMD EPYC).", "CCSD(T) in a triple-zeta basis, and MP2 in a quadruple-zeta one, in the DFT code, 2 runs (19 to 35 atoms): 89 to 158 s each on one H200.", "search over shapes, conformers and spins, with the learned potential OrbMol-v2, 5 runs (4 to 19 atoms): 16 to 211 s each on 4 vCPUs (AMD EPYC).", "PBE0-D3(BJ) relaxations and vibrations, in the DFT code, 4 runs (16 to 19 atoms): 41 to 1,258 s each on 8 vCPUs (AMD EPYC).", "single points in four functionals, with PBE0's charges and bond orders, in the DFT code, 6 runs (16 to 19 atoms): 43 to 470 s each on 8 vCPUs (AMD EPYC).", "PBE0 single points without and with spin–orbit coupling, in the DFT code, 2 runs (17 to 19 atoms): 104 to 112 s each on 8 vCPUs (AMD EPYC).", "single points in four functionals in plane waves, in the DFT code, 5 runs (4 to 19 atoms): 67 to 212 s each on 8 vCPUs (AMD EPYC).", "PBE0 single points without and with spin–orbit coupling, in the DFT code, 3 runs (4 to 18 atoms): 3 to 42 s each on 4 vCPUs (AMD EPYC).", "CCSD(T) in a triple-zeta basis, and MP2 in a quadruple-zeta one, in the DFT code, 2 runs (16 to 18 atoms): 427 to 702 s each on 16 vCPUs (AMD EPYC).", "CCSD(T) in a triple-zeta basis, and MP2 in a quadruple-zeta one, in the DFT code, in which at least one calculation stopped for want of memory (17 atoms): 887 s on 16 vCPUs (AMD EPYC).", "CCSD(T) in a triple-zeta basis, and MP2 in a quadruple-zeta one, in the DFT code (17 atoms): 2,584 s on 32 vCPUs (AMD EPYC).", "CCSD(T), with no result as it ran out of memory: 67 s on one H200.", "CCSD(T), not tried on CPUs once it had given no value on a GPU: 1 s on 4 vCPUs (AMD EPYC).", "PBE0-D3(BJ) relaxations and vibrations, in the DFT code (4 atoms): 8 s on 4 vCPUs (AMD EPYC).", "single points in four functionals, with PBE0's charges and bond orders, in the DFT code (4 atoms): 8 s on 4 vCPUs (AMD EPYC).", "CCSD(T) in a triple-zeta basis, and MP2 in a quadruple-zeta one, in the DFT code (4 atoms): 4 s on 4 vCPUs (AMD EPYC)."]}